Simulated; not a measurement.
{"formula": "La2Ir4AlGe3", "space_group": "P-4m2", "property": "optical response and colour of a metal", "method": {"name": "r²SCAN", "program": "dft", "known_error": "In our tests on 21 metals, its reflectance near 633 nm missed the measured one by 4 percentage points in the median, but by 19 to 28 in copper, TiN and AuAl₂, and in an earlier test by 38 in VN."}, "notes": ["The spectrum is that of independent particles, without local fields or spin–orbit coupling. The free electrons' damping isn't calculated, but taken as 0.1 eV. The transitions between bands are smeared by 0.1 eV, and their lifetimes, which would smooth peaks and dips, are left out.", "A reflectance is a flat surface's at normal incidence, and the colour is that of its mirror reflection in daylight. They and ε are means over polarisations. The film is free-standing and has that mean ε, and the sunlight is AM1.5G. The sphere is far smaller than the wavelength, and a value for a range is a mean over photon energy.", "r²SCAN misplaces the f levels of La, so the transitions from or to them are unreliable.", "The lowest plasmon is taken as the first energy at which ε₁ rises through zero with an ε₂ under 2, or under 5 if that zero is sharp. The strongest peak of energy loss can lie far higher. Over 8 eV ε₁ often grazes zero, so the plasmon can be many eV wide, and another zero could have counted. Its energy hasn't been tested against measurement."], "values": {"unscreened_plasma_energy_of_free_electrons_eV": 3.78, "least_unscreened_plasma_energy_over_polarisations_eV": 2.71, "polarisation_of_plasmon_and_onset": "across c", "lowest_plasmon_eV": 15.98, "interband_onset_eV": null, "reflectance_percent": {"450 nm": 44, "550 nm": 48, "633 nm": 48, "650 nm": 49}, "permittivity_at_633_nm": {"ε1": 2.5, "ε2": 15}, "interband_ε2": {"0.5 eV": 34, "0.75 eV": 43, "1 eV": 30, "1.25 eV": 25, "1.5 eV": 21, "2 eV": 14, "3 eV": 15, "5 eV": 9.3}, "colour_CIELAB": {"L*": 74, "a*": -2, "b*": 2, "C*": 3}, "sunlight_absorbed_by_an_opaque_piece_percent": 46, "daylight_through_a_10_nm_film_percent": 28, "width_of_hyperbolic_range_eV": 0.0, "absorption_of_a_small_sphere_in_water_um2_per_um3": {"400 to 700 nm": 15, "700 to 1350 nm": 5.9}, "mean_interband_ε2_from_800_to_2500_nm": 31}, "structure": {"cell": {"a": 4.239, "c": 10.389}, "sites": [["La", "2g", 0, 0.5, 0.2519], ["Ir", "1a", 0, 0, 0], ["Ir", "1b", 0.5, 0.5, 0], ["Ir", "2g", 0, 0.5, 0.632], ["Al", "1c", 0.5, 0.5, 0.5], ["Ge", "1d", 0, 0, 0.5], ["Ge", "2g", 0, 0.5, 0.872]], "relaxed_in": "r²SCAN", "starting_structure": "a calculated one from the Alexandria database"}, "ground_state": {"method": "r²SCAN", "program": "dft", "energy_above_hull_meV_per_atom": 27, "magnetic_order": "none"}, "notes_on_the_results": {"notes": ["The free electrons' plasma energy is 3.78 eV (4.2 across c and 2.7 along c). The plasmon is given for light polarised across c, where the crystal conducts best. That polarisation's ε₁ first rises through zero at 1.10 eV, but with an ε₂ of 16 that is too damped to count as a plasmon. The lowest zero that is sharp, or has little loss, is the plasmon at 15.98 eV.", "For light polarised across c, the ε₂ of the transitions between bands is already over 1 at 0.3 eV, the lowest energy that is looked at, so no onset is given. A clear window, in which it stays under 1 just above the plasmon, is looked for only where the plasmon lies under 5 eV.", "At 633 nm, by axis, ε is 5.4 + 17i across c and −3.2 + 11i along c. Depending on the polarisation, it reflects 46% across c and 51% along c, a contrast of 4 points by the unrounded values.", "The absorption of a small sphere of it in water has no strong, clear peak between 0.5 and 5 eV, but rises to 44 μm² per μm³ by 5 eV. The sphere's plasmon needs ε₁ near −3.5 and a small ε₂.", "From 1.11 eV to 2.07 eV, ε₁ is negative for one polarisation and positive for another, and that is the widest of several such stretches. But to count as hyperbolic it has to be larger in size than ε₂ in both, and no such range is 0.05 eV wide. Within that stretch it comes nearest at 1.95 eV, where ε is 5.3 + 17i across c and −3.5 + 11i along c."]}, "run_times": {"this_property": ["r²SCAN single point with independent-particle optics (10 atoms, 300 k-points, 75-point k-mesh for the optics, 170 bands, k·p interpolation between the k-points): 72 s on 4 vCPUs (AMD EPYC)."]}}